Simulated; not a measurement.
{"formula": "VRhPt14", "space_group": "P4/mmm", "property": "electric field gradients and quadrupole couplings", "method": {"name": "r²SCAN", "program": "dft", "known_error": "These runs use the DFT code's usual PAW data, as the ground state did."}, "notes": ["The gradients are for atoms at rest. Vzz is the tensor's principal value of largest size. A coupling is the size of eQVzz/h, for the isotope's tabulated quadrupole moment Q (Stone, IAEA, INDC(NDS)-0833, 2021). A site's number counts its element's sites in the structure's order.", "Spin–orbit coupling is left out, which can move the gradients at and beside Pt. In our tests it moved some heavy elements' by next to nothing, and Bi's in Bi₂Se₃ by over half.", "The gradients are those of the magnetic state, whose order, uneven filling of the orbitals or slight distortion can give a site a gradient or an asymmetry that the structure's symmetry forbids. Where it makes a site's atoms differ, the largest is given. An NQR line leaves out the hyperfine field of that order, which would split it.", "The remaining notes are on the crystal's structure and ground state.", "r²SCAN can give a metal moments that are too large, or that the real one lacks, and can choose the wrong order."], "caution": "Some of these results are doubtful; see the notes after them.", "values": {"sites": {"V": {"Vzz_1e21_V_per_m2": -2.33, "asymmetry": 0.0, "isotope": "51V", "quadrupole_coupling_size_MHz": 2.93, "highest_NQR_line_MHz": 0.629}, "Rh": {"Vzz_1e21_V_per_m2": 1.06, "asymmetry": 0.0}, "Pt1": {"Vzz_1e21_V_per_m2": -1.44, "asymmetry": 0.0, "Vzz_axis": "along c"}, "Pt2": {"Vzz_1e21_V_per_m2": -2.2, "asymmetry": 0.0, "Vzz_axis": "along c"}, "Pt3": {"Vzz_1e21_V_per_m2": 1.62, "asymmetry": 0.43, "Vzz_axis": "along c"}, "Pt4": {"Vzz_1e21_V_per_m2": 6.51, "asymmetry": 0.1, "Vzz_axis": "at right angles to c (towards a neighbouring V)"}, "Pt5": {"Vzz_1e21_V_per_m2": 1.0, "asymmetry": 0.45, "Vzz_axis": "along its bonds to Pt and V"}}}, "structure": {"cell": {"a": 5.533, "c": 7.876}, "sites": [["V", "1a", 0, 0, 0], ["Rh", "1c", 0.5, 0.5, 0], ["Pt", "1b", 0, 0, 0.5], ["Pt", "1d", 0.5, 0.5, 0.5], ["Pt", "2e", 0, 0.5, 0.5], ["Pt", "2f", 0, 0.5, 0], ["Pt", "8r", 0.2481, 0.2481, 0.2429]], "relaxed_in": "r²SCAN", "starting_structure": "a calculated one from the Alexandria database"}, "ground_state": {"method": "r²SCAN", "program": "dft", "energy_above_hull_meV_per_atom": 16, "magnetic_order": "ferrimagnetic"}, "notes_on_the_results": {"notes": ["At Pt3, a coarser mesh of k-points changes the gradient by 5%.", "At Pt5, a coarser mesh of k-points changes the gradient by 11%.", "By Löwdin's projections in the DFT code, Pt2's d orbitals hold 9.04 electrons, and dxy + dx²−y² − (dxz + dyz)/2 − dz² is −0.09, with z along the axis of Vzz; Pt3's d orbitals hold 8.94 electrons, and dxy + dx²−y² − (dxz + dyz)/2 − dz² is −0.01, with z along the axis of Vzz; Pt4's d orbitals hold 8.91 electrons, and dxy + dx²−y² − (dxz + dyz)/2 − dz² is −0.01, with z along the axis of Vzz. These counts move charge from anions to cations, so they compare only between sites with like neighbours, and to about 0.03 electron. A positive imbalance makes Vzz more positive, but uneven p orbitals, which aren't counted, often outweigh it.", "The gradient at Pt1, Pt2, Pt3, Pt4 and Pt5 is what is left of large parts that cancel.", "At V and Rh, a coarser mesh of k-points may change the gradient by up to a quarter, or by 0.04 × 10²¹ V/m² where it is small.", "We haven't compared a gradient at Pt1, Pt2, Pt3, Pt4 and Pt5 with measurement, so the known error doesn't cover it."]}, "run_times": {"this_property": ["r²SCAN single point with electric field gradients (16 atoms, 768 k-points, spin-polarised): 45 s on 16 vCPUs (AMD EPYC).", "r²SCAN single point with electric field gradients on a coarser k-mesh as a check, 3 runs (16 atoms, 392 k-points, spin-polarised): 2.3 to 2.5 min each on 4 vCPUs (Intel Xeon), summing to 7.3 min.", "r²SCAN search for the lowest filling of the orbitals with electric field gradients on a coarser k-mesh as a check (16 atoms, 392 k-points, spin-polarised): 5.4 min on 4 vCPUs (Intel Xeon).", "r²SCAN single point (16 atoms, 864 k-points, spin-polarised): 3.1 min on 16 vCPUs (Intel Xeon).", "Together these used 1.9 vCPU-hours."]}}